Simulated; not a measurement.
{"formula": "Ca2Cu3P4", "space_group": "Ibam", "property": "relaxed structure and formation energy", "method": {"name": "r²SCAN", "program": "dft", "known_error": "On compounds other than oxides and halides in our tests, it missed measured formation enthalpies by 0.06 eV per atom and volumes by 1.6% on average. Its competing phases and elements may have used any of our builds. Put on one zero, their energies agreed within 0.13 meV per atom in nine of ten, but about one magnetic run in fifty ended in another state."}, "notes": ["A learned potential took the relaxation's first steps, and DFT finished it. No distortion of lower symmetry was looked for, except any that an order of spins or orbitals brings, so the crystal may be unstable against one.", "The hull is built from a list of measured and predicted phases of these elements, in the same method. Most of those were relaxed by a learned potential and then loosely by DFT, which in a few left the potential's cell as it was.", "In our tests the cohesive energies of 22 transition metals missed by 0.4 eV per atom on average, and a compound carries its elements' errors in proportion.", "The states at the Fermi level are averaged over about 0.1 eV.", "A label such as Cu1 counts that element's sites, in the structure's order.", "The formation energy is relative to fcc Ca, fcc Cu and black P (measured enthalpies usually start from red P or else from white P, which lies higher)."], "structure": {"cell": {"a": 5.621, "b": 11.235, "c": 9.511}, "sites": [["Ca", "8j", 0.239, 0.3784, 0], ["Cu", "4a", 0, 0, 0.25], ["Cu", "8g", 0, 0.2504, 0.25], ["P", "16k", 0.2505, 0.3754, 0.3821]], "relaxed_in": "r²SCAN", "before_relaxation": {"source": "a calculated one from the Open Quantum Materials Database", "space_group": "Ibam", "cell": {"a": 5.654, "b": 11.207, "c": 9.575}, "sites": [["Ca", "8j", 0.2383, 0.378, 0], ["Cu", "4a", 0, 0, 0.25], ["Cu", "8g", 0, 0.25, 0.25], ["P", "16k", 0.2484, 0.3762, 0.3825]]}}, "values": {"formation_energy_eV_per_atom": -0.733, "energy_above_hull_meV_per_atom": 0, "cohesive_energy_eV_per_atom": 4.0, "band_gap_eV": 0.0, "states_at_fermi_level_per_eV_per_atom": 0.19, "unenhanced_sommerfeld_coefficient_mJ_per_K2_per_mol_of_atoms": 0.46, "density_g_per_cm3": 4.36, "volume_Å3_per_atom": 16.68, "magnetic_order": "none", "dimensions_of_bonding": 3, "is_polar": false, "nearest_neighbours_Å": {"P–P": 2.24, "Cu–P": 2.35, "Ca–P": 2.97}, "neighbours": {"Ca": "8 P at 2.97 to 3.08 Å and 6 Cu (2 at 3.09, 2 at 3.11 and 2 at 3.15 Å) [2 more P at 3.63 Å]", "Cu1": "4 P at 2.35 Å and 2 Cu at 2.81 Å [CuP₄ tetrahedron, angles 107 to 115°]", "Cu2": "4 P at 2.35 Å and 3 Cu at 2.81 Å [CuP₄ tetrahedron, angles 106 to 115°]", "P": "1 P at 2.24 Å, 3 Cu at 2.35 Å and 4 Ca at 2.97 to 3.08 Å"}, "shortest_distances_of_other_pairs_Å": {"Ca–Ca": 3.83}, "lowest_mixture_of_other_formulas": [{"formula": "CaCuP", "space_group": "P6_3/mmc", "share_of_atoms": 0.667, "formation_energy_eV_per_atom": -0.997, "structure_is_from": "the Materials Project"}, {"formula": "CuP2", "space_group": "P2_1/c", "share_of_atoms": 0.333, "formation_energy_eV_per_atom": -0.169, "structure_is_from": "the Materials Project"}], "energy_above_that_mixture_meV_per_atom": -12}, "notes_on_the_results": {"notes": ["Through its 8 P, Ca shares faces with 4 Ca, edges with 4 Ca and 6 Cu, and corners with 12 Cu. Through its 4 P, Cu1 shares edges with 4 Ca and 2 Cu, and corners with 8 Ca and 4 Cu (Cu–P–Cu 115°). Through its 4 P, Cu2 shares edges with 4 Ca and 3 Cu, and corners with 8 Ca and 2 Cu (Cu–P–Cu 115°).", "Another structure of this formula, one built by analogy with a form of Ba₂Cu₃P₄, in space group Ibam too but with its atoms arranged differently, lies 9 meV per atom above the crystal.", "The relaxed crystal is itself among the listed phases, one from OQMD.", "No lower state came from starting with parallel spins.", "Its electrons could fill whole bands, but these overlap the next by at least 1.14 eV."]}, "run_times": {"relaxation_and_ground_state": ["The learned potential PET-MAD, first guess at the structure, which DFT may not use (18 atoms): 16 s on 4 vCPUs (AMD EPYC).", "r²SCAN single point, 2 runs (18 atoms): 19 s (32 k-points, spin-polarised) and 20 s (144 k-points, light settings) on 4 vCPUs (AMD EPYC).", "r²SCAN single point, 3 runs (18 atoms): from 12 s (144 k-points, spin-polarised, light settings) to 17 s (360 k-points) on 16 vCPUs (AMD EPYC), summing to 42 s.", "r²SCAN relaxation (18 atoms, 144 k-points, 5 steps): 15 s on 16 vCPUs (AMD EPYC).", "r²SCAN single point with band energies (18 atoms, 144 k-points, bands at 139 k-points): 19 s on 16 vCPUs (AMD EPYC).", "Together these used 24 vCPU-minutes."]}}